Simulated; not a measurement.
{"formula": "Y3Pd2Sn3", "space_group": "Cmcm", "property": "Mössbauer parameters", "of": {"nucleus": "119Sn"}, "method": {"name": "r²SCAN", "program": "dft", "known_error": "In our tests its isomer shifts missed 27 measured ones by 0.12 mm/s on average, and its splittings were typically a quarter off, and too large for tin(II)."}, "notes": ["The parameters are for atoms at rest. Velocities are for the γ ray of 23.87 keV. The splitting has the sign of eQVzz, for the excited level's tabulated quadrupole moment Q of −132 mb (Stone, IAEA, INDC(NDS)-0833, 2021). A site's number counts its element's sites in the structure's order.", "The isomer shift is against CaSnO₃ or SnO₂, from the density at the nucleus by a straight line that is fitted to the measured shifts of 27 sites. How well it ranks similar crystals hasn't been tested.", "Spin–orbit coupling is left out, which can move the gradients at and beside Sn. In our tests it moved some heavy elements' by next to nothing, and Bi's in Bi₂Se₃ by over half."], "values": {"sites": {"Sn1": {"isomer_shift_mm_per_s": 1.68, "quadrupole_splitting_mm_per_s": -0.44, "Vzz_1e21_V_per_m2": 5.24, "asymmetry": 0.31, "Vzz_axis": "along c"}, "Sn2": {"isomer_shift_mm_per_s": 1.73, "quadrupole_splitting_mm_per_s": -1.42, "Vzz_1e21_V_per_m2": 17.0, "asymmetry": 0.18, "Vzz_axis": "along b"}}, "mean_isomer_shift_mm_per_s": 1.71}, "structure": {"cell": {"a": 4.539, "b": 10.931, "c": 15.185}, "sites": [["Y", "4c", 0, 0.1458, 0.25], ["Y", "8f", 0, 0.4164, 0.1096], ["Pd", "8f", 0, 0.2949, 0.6058], ["Sn", "4c", 0, 0.8546, 0.25], ["Sn", "8f", 0, 0.1232, 0.0375]], "relaxed_in": "r²SCAN", "starting_structure": "a guess, made by putting other elements into another crystal's structure, and relaxing or resizing it with learned potentials"}, "ground_state": {"method": "r²SCAN", "program": "dft", "energy_above_hull_meV_per_atom": 7, "magnetic_order": "none"}, "notes_on_the_results": {"notes": ["By Löwdin's projections, Sn1's valence shell holds 1.33 s and 3.33 p electrons, of which the p orbital along the axis of Vzz holds 1.04 electrons, and the two across it 1.14 each on average; Sn2's valence shell holds 1.35 s and 3.06 p electrons, of which the p orbital along the axis of Vzz holds 0.87 electrons, and the two across it 1.10 each on average. These counts move charge from anions to cations, so they compare only between sites with like neighbours, and to about 0.03 electron. In our tests such counts followed large changes of a gradient, but not always those of about 10%. In a few test crystals an s electron was worth about +3.6 mm/s of shift, and a p electron −0.4."]}, "run_times": {"this_property": ["r²SCAN single point with electric field gradients, 2 runs (16 atoms): 15 s (288 k-points) and 21 s (480 k-points) on 16 vCPUs (AMD EPYC).", "r²SCAN single point (16 atoms, 288 k-points): 31 s on 16 vCPUs (AMD EPYC).", "Together these used 18 vCPU-minutes."]}}